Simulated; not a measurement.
{"formula": "Y5InSn2", "space_group": "I4/mcm", "property": "relaxed structure and formation energy", "method": {"name": "r²SCAN", "program": "dft", "known_error": "On alloys and other crystals with few anions or none in our tests, it missed measured formation enthalpies by 0.05 eV per atom and volumes by 1.5% on average. Its competing phases and elements may have used any of our builds. Put on one zero, their energies agreed within 0.13 meV per atom in nine of ten, but about one magnetic run in fifty ended in another state."}, "notes": ["The values with spin–orbit coupling rest on a further run, with no atom moved. All the others leave it out.", "The hull is built from a list of measured and predicted phases of these elements, in the same method. Most of those were relaxed by a learned potential and then loosely by DFT, which in a few left the potential's cell as it was.", "In our tests the cohesive energies of 22 transition metals missed by 0.4 eV per atom on average, and a compound carries its elements' errors in proportion.", "The states at the Fermi level are averaged over about 0.1 eV.", "A label such as Y1 counts that element's sites, in the structure's order.", "The formation energy is relative to hcp Y (ferromagnetic in r²SCAN, unlike the real metal; the moments lower that metal by about 40 meV per Y atom), tetragonal In and grey Sn.", "Our list of phases has no other structure of this formula, so none was compared.", "r²SCAN puts grey tin, the reference for Sn, about 0.1 eV per atom too far below white tin, the metal (against the real difference in Mehl et al., arXiv:2010.07168). So a metal's formation energy can be about 0.1 eV too high for each Sn atom, as our fit to measured intermetallics also finds, with a wide scatter. That changes its energy above the hull only where elemental Sn is a competing phase."], "structure": {"cell": {"a": 8.131, "c": 14.049}, "sites": [["Y", "4c", 0, 0, 0], ["Y", "16l", 0.1603, 0.6603, 0.1475], ["In", "4a", 0, 0, 0.25], ["Sn", "8h", 0.3586, 0.8586, 0]], "relaxed_in": "r²SCAN", "before_relaxation": {"source": "a guess, made by putting other elements into a known structure and scaling its cell", "space_group": "I4/mcm", "cell": {"a": 7.981, "c": 14.475}, "sites": [["Y", "4c", 0, 0, 0], ["Y", "16l", 0.1663, 0.6663, 0.1389], ["In", "4a", 0, 0, 0.25], ["Sn", "8h", 0.3685, 0.8685, 0]]}}, "values": {"formation_energy_eV_per_atom": -0.7, "energy_above_hull_meV_per_atom": 62, "cohesive_energy_eV_per_atom": 4.39, "band_gap_eV": 0.0, "states_at_fermi_level_per_eV_per_atom": 0.52, "unenhanced_sommerfeld_coefficient_mJ_per_K2_per_mol_of_atoms": 1.24, "density_g_per_cm3": 5.7, "volume_Å3_per_atom": 29.02, "magnetic_order": "none", "formation_energy_with_spin_orbit_eV_per_atom": -0.703, "band_gap_with_spin_orbit_eV": 0.0, "states_at_fermi_level_with_spin_orbit_per_eV_per_atom": 0.52, "dimensions_of_bonding": 3, "is_polar": false, "nearest_neighbours_Å": {"Y–Sn": 3.08, "Y–In": 3.38}, "neighbours": {"Y1": "4 Sn at 3.13 Å, 2 In at 3.51 Å and 8 Y at 3.69 Å", "Y2": "3 Sn (1 at 3.08 and 2 at 3.21 Å), 2 In at 3.38 Å and 6 Y (1 at 3.54, 3 at 3.69 and 2 at 3.89 Å)", "In": "10 Y (8 at 3.38 and 2 at 3.51 Å)", "Sn": "8 Y (2 at 3.08, 2 at 3.13 and 4 at 3.21 Å) and 1 Sn at 3.25 Å"}, "lowest_mixture_of_other_formulas": [{"formula": "Y5Sn3", "space_group": "P6_3/mcm", "share_of_atoms": 0.667, "formation_energy_eV_per_atom": -0.866, "structure_is_from": "the Materials Project"}, {"formula": "Y3In2", "space_group": "I4/mcm", "share_of_atoms": 0.208, "formation_energy_eV_per_atom": -0.592, "structure_is_by_analogy": true}, {"formula": "Y2In", "space_group": "P6_3/mmc", "share_of_atoms": 0.125, "formation_energy_eV_per_atom": -0.495, "structure_is_from": "the Materials Project"}], "energy_above_that_mixture_meV_per_atom": 62}, "notes_on_the_results": {"notes": ["DFT reaches this structure both by itself and after a learned potential has taken the relaxation's first steps. No distortion of lower symmetry was looked for, except any that an order of spins or orbitals brings, so the crystal may be unstable against one.", "No lower state came from starting with parallel or opposed spins."]}, "run_times": {"relaxation_and_ground_state": ["The learned potential PET-MAD, first guess at the structure, which DFT may not use (16 atoms): 13 s on 4 vCPUs (AMD EPYC).", "r²SCAN single point, 9 runs (16 atoms): from 21 s (75 k-points, light settings) to 2.6 min (75 k-points, spin-polarised, light settings) on 4 vCPUs (Intel Xeon), summing to 11 min.", "r²SCAN single point, 3 runs (16 atoms, 75 k-points, spin-polarised, light settings): 15 to 25 s each on 16 vCPUs (AMD EPYC), summing to 58 s.", "r²SCAN relaxation, 3 runs (16 atoms, 5 steps): from 8 s (5×5×5 k-mesh) to 50 s (32 k-points, spin-polarised) on 16 vCPUs, summing to 73 s.", "r²SCAN single point with band energies (16 atoms, 5×5×5 k-mesh, bands at 61 k-points): 10 s on 16 vCPUs (AMD EPYC).", "r²SCAN single point with density of states (16 atoms, 75 k-points, 600-point k-mesh for the density of states): 23 s on 16 vCPUs (Intel Xeon).", "r²SCAN+SOC single point with density of states (16 atoms, 75 k-points, 600-point k-mesh for the density of states): 30 s on 16 vCPUs (AMD EPYC).", "Together these used 97 vCPU-minutes."]}}